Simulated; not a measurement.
{"formula": "C4H9CaCl2N3O11", "space_group": "P-1", "property": "band gap", "method": {"name": "HSE06, without phonons or spin–orbit coupling, but for the values that name the coupling", "program": "dft", "known_error": "In our tests on crystals of molecules or rare-gas atoms, HSE06's gap was 2 to 4.6 eV narrower than our G₀W₀'s and 3.8 narrower than one measured band gap, though 0.3 above one edge of absorption."}, "notes": ["HSE06's band edges were sought on its k-mesh, at points where the ground state's bands lie at or near their edges, and where its own levels pointed to a narrower gap. So a place that symmetry doesn't fix is usually taken from those bands, and is only rough.", "Coordinates of k are in the reciprocal axes of the conventional cell."], "values": {"band_gap_eV": 4.93, "gap_type": "indirect, but nearly direct", "valence_top_at": "zone-boundary point k = (0.5, 0, 0)", "conduction_bottom_at": "near k = (0.21, 0.22, 0.12)", "least_direct_gap_eV": 4.95, "least_direct_gap_at": "near k = (0.3, 0.28, 0.16)", "band_gap_with_spin_orbit_eV": 4.93}, "structure": {"cell": {"a": 6.835, "b": 9.754, "c": 10.332, "alpha": 62.86, "beta": 85.05, "gamma": 85.91}, "sites": [["Ca", "2i", 0.0197, 0.1162, 0.1112], ["C", "2i", 0.118, 0.2568, 0.7976], ["C", "2i", 0.2336, 0.4704, 0.8062], ["C", "2i", 0.2234, 0.4693, 0.5777], ["C", "2i", 0.2702, 0.5448, 0.6521], ["O", "2i", 0.0551, 0.1217, 0.8641], ["O", "2i", 0.1167, 0.2111, 0.4327], ["O", "2i", 0.1733, 0.891, 0.6837], ["O", "2i", 0.1585, 0.2931, 0.1783], ["O", "2i", 0.1953, 0.9157, 0.3487], ["O", "2i", 0.2572, 0.4515, 0.2754], ["O", "2i", 0.2967, 0.7854, 0.9819], ["O", "2i", 0.3715, 0.0191, 0.1216], ["O", "2i", 0.3729, 0.7474, 0.2681], ["O", "2i", 0.4352, 0.2178, 0.3207], ["O", "2i", 0.4553, 0.0994, 0.6613], ["N", "2i", 0.1572, 0.3294, 0.8749], ["N", "2i", 0.1441, 0.328, 0.6493], ["N", "2i", 0.2749, 0.5374, 0.8865], ["H", "2i", 0.1173, 0.2689, 0.5934], ["H", "2i", 0.1077, 0.8823, 0.6085], ["H", "2i", 0.2451, 0.4829, 0.9954], ["H", "2i", 0.2465, 0.5145, 0.4608], ["H", "2i", 0.3248, 0.6454, 0.839], ["H", "2i", 0.2855, 0.9542, 0.6367], ["H", "2i", 0.3091, 0.7477, 0.0856], ["H", "2i", 0.3343, 0.6567, 0.5977], ["H", "2i", 0.4075, 0.8521, 0.9373], ["Cl", "2i", 0.2444, 0.2937, 0.3033], ["Cl", "2i", 0.3732, 0.8936, 0.2716]], "relaxed_in": "r²SCAN+rVV10", "starting_structure": "a measured one from the Crystallography Open Database"}, "ground_state": {"method": "r²SCAN+rVV10", "program": "dft", "energy_above_hull_meV_per_atom": 613, "band_gap_eV": 4.04, "magnetic_order": "none"}, "notes_on_the_results": {"notes": ["Spin–orbit coupling doesn't change the gap in r²SCAN on this structure, and so is taken not to change HSE06's.", "The remaining notes are on the crystal's structure and ground state.", "Its volume ends 7% smaller than in the measured structure from which it began. The calculation leaves out thermal and zero-point expansion."]}, "run_times": {"this_property": ["HSE06 single point with band energies (60 atoms, 12 k-points, bands at 8 k-points): 44 s on 32 vCPUs (Intel Xeon).", "r²SCAN single point, 2 runs (60 atoms): 17 s (24 k-points) and 27 s (72 k-points) on 16 vCPUs.", "r²SCAN single point with band energies, 3 runs (60 atoms, 24 k-points): from 12 s (bands at 15 k-points) to 29 s (bands at 77 k-points) on 16 vCPUs (AMD EPYC), summing to 62 s.", "r²SCAN+SOC single point with band energies (60 atoms, 24 k-points, with a search for the band edges over many further k-points): 46 s on 16 vCPUs (AMD EPYC).", "Together these used 64 vCPU-minutes.", "Of these, the runs added for a study of the band edges with spin–orbit coupling (methods run: r²SCAN, r²SCAN+SOC) used 41 vCPU-minutes.", "A calculation may also rest on runs that weren't added for it."]}}